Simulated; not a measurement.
{"formula": "YNbO4", "space_group": "C2/m", "property": "relaxed structure and formation energy", "method": {"name": "r²SCAN", "program": "dft", "known_error": "On oxides and halides in our tests, it missed measured formation enthalpies by 0.07 eV per atom and volumes by 1% on average. Its competing phases and elements may have used any of our builds. Put on one zero, their energies agreed within 0.13 meV per atom in nine of ten, but about one magnetic run in fifty ended in another state."}, "notes": ["A learned potential took the relaxation's first steps, and DFT finished it. No distortion of lower symmetry was looked for, except any that an order of spins or orbitals brings, so the crystal may be unstable against one.", "The hull is built from a list of measured and predicted phases of these elements, in the same method. Most of those were relaxed by a learned potential and then loosely by DFT, which in a few left the potential's cell as it was.", "In our tests the cohesive energies of 22 transition metals missed by 0.4 eV per atom on average, and a compound carries its elements' errors in proportion.", "A label such as O1 counts that element's sites, in the structure's order.", "The formation energy is relative to hcp Y (ferromagnetic in r²SCAN, unlike the real metal; the moments lower that metal by about 40 meV per Y atom), bcc Nb and O₂ molecules.", "In a wide-gap oxide of Ti, V, Nb, Ta, Mo or W, the gap in r²SCAN is typically 0 to 15% below the measured edge of absorption, by our tests."], "values": {"formation_energy_eV_per_atom": -3.347, "energy_above_hull_meV_per_atom": 116, "cohesive_energy_eV_per_atom": 7.0, "band_gap_eV": 3.84, "gap_is_direct": false, "least_direct_gap_eV": 4.36, "density_g_per_cm3": 4.45, "volume_Å3_per_atom": 15.29, "magnetic_order": "none", "dimensions_of_bonding": 3, "is_polar": false, "nearest_neighbours_Å": {"Nb–O": 1.81, "Y–O": 2.17}, "neighbours": {"Y": "6 O at 2.17 to 2.42 Å", "Nb": "6 O at 1.81 to 2.31 Å [NbO₆ octahedron, uneven bonds, angles 75 to 104°]", "O1": "2 Nb at 1.89 and 2.31 Å and 1 Y at 2.22 Å", "O2": "1 Nb at 1.81 Å and 1 Y at 2.18 Å", "O3": "1 Nb at 2.10 Å and 3 Y (2 at 2.17 and 1 at 2.42 Å)", "O4": "2 Nb at 2.02 Å (158° apart) and 1 Y at 2.41 Å"}, "shortest_distances_of_other_pairs_Å": {"Nb–Nb": 3.34, "Y–Nb": 3.41, "Y–Y": 3.59}, "lowest_mixture_of_other_formulas": [{"formula": "Y3NbO7", "space_group": "C222_1", "share_of_atoms": 0.611, "formation_energy_eV_per_atom": -3.644, "structure_is_by_analogy": true}, {"formula": "Nb2O5", "space_group": "C2/c", "share_of_atoms": 0.389, "formation_energy_eV_per_atom": -2.889, "structure_is_from": "the Materials Project"}], "energy_above_that_mixture_meV_per_atom": 3}, "measured": ["Measured on YNbO4 (C2/c): band gap 4.4 eV (transmittance).", "Measured on YNbO4 (monoclinic fergusonite, C2/c): band gap 4.56 eV (powder, 300 K, diffuse reflectance).", "Measured on YNbO4 (C2/c): band gap 4.1 eV.", "Measured on YNbO4 (C2/c): density 5.52 g/cm³.", "Measured on YNbO4 (C2/c): optical gap 4.3 eV (luminescence excitation spectrum).", "Measured on YNbO4 (C2/c): volume 12.36 Å³/atom (diffraction).", "Measured on YNbO4 (C2/c): volume 12.22 Å³/atom (diffraction)."], "structure": {"cell": {"a": 13.476, "b": 3.975, "c": 7.14, "beta": 106.32}, "sites": [["Y", "4i", 0.1956, 0, 0.2866], ["Nb", "4i", 0.0974, 0, 0.7049], ["O", "4i", 0.0486, 0, 0.3682], ["O", "4i", 0.1329, 0, 0.9693], ["O", "4i", 0.2398, 0, 0.6391], ["O", "4i", 0.3778, 0, 0.3107]], "relaxed_in": "r²SCAN", "before_relaxation": {"source": "a calculated one from the Open Quantum Materials Database", "space_group": "C2/m", "cell": {"a": 13.446, "b": 3.983, "c": 7.154, "beta": 106.48}, "sites": [["Y", "4i", 0.1943, 0, 0.2865], ["Nb", "4i", 0.0976, 0, 0.7066], ["O", "4i", 0.0501, 0, 0.3716], ["O", "4i", 0.1276, 0, 0.9736], ["O", "4i", 0.2414, 0, 0.6416], ["O", "4i", 0.3762, 0, 0.3062]]}}, "notes_on_the_results": {"notes": ["Through its 6 O, Y shares edges with 2 Y and 3 Nb, and corners with 2 Y (Y–O–Y 132°) and 2 Nb. Through its 6 O, Nb shares edges with 3 Y and 1 Nb, and corners with 2 Y and 2 Nb (Nb–O–Nb 158°).", "The crystal lies 116 meV per atom above another structure of this formula, a measured one (COD 1530910) in space group C2/c. That structure has a formation energy of −3.463 eV per atom and 12.3 Å³ per atom, and is listed with 12 atoms in its primitive cell. On its own mesh of k-points, that structure's gap is 4.2 eV in r²SCAN.", "No moments survive from a start with parallel spins.", "The band gap is indirect, from the zone-boundary point k = (0.5, 0.5, 0) to the zone-boundary point k = (0, 0, 0.5). The least direct gap lies at the zone-boundary point k = (0, 0, 0.5). Here k is in the reciprocal axes of the conventional cell."]}, "run_times": {"relaxation_and_ground_state": ["The learned potential PET-MAD, first guess at the structure, which DFT may not use (12 atoms): 9 s on 4 vCPUs (Intel Xeon).", "r²SCAN single point, 2 runs (12 atoms): 11 s (60 k-points, spin-polarised) and 15 s (225 k-points) on 4 vCPUs (AMD EPYC).", "r²SCAN relaxation (12 atoms, 60 k-points, 6 steps): 15 s on 4 vCPUs (AMD EPYC).", "r²SCAN single point with band energies (12 atoms, 60 k-points, bands at 88 k-points): 7 s on 16 vCPUs (AMD EPYC).", "r²SCAN single point with band energies (12 atoms, 60 k-points, bands at 27 k-points): 9 s on 4 vCPUs (AMD EPYC).", "Together these used 5.8 vCPU-minutes."]}}